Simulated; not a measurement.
{"formula": "ScVO2Br2", "space_group": "Pmm2", "property": "Bader charges", "method": {"name": "r²SCAN+U+rVV10 (U = 1 eV on V), with Bader's analysis of the density", "program": "our DFT code", "known_error": "In our tests on over 100 crystals, our DFT code's and VASP's mean charges of an element differed by 0.01 e in the median, and by about 0.3 e at most, in perchlorates, where our DFT code's match a calculation with all the electrons."}, "notes": ["Sites are numbered by element in the order of the structure's list, and are given only where an element's atoms differ by 0.05 e or more.", "A Bader charge is not an oxidation state: in a salt it's usually smaller, and in an alloy it also counts how the atoms share the space.", "Our own script averages the atoms' charges, and gives any maximum of the density on a bond between two like atoms of a non-metal or metalloid to those atoms.", "The remaining notes are on the crystal's structure and ground state.", "In our tests on oxides, the gap in r²SCAN with a U missed measured ones by 0.5 eV on average, and was about as often too wide as too narrow.", "r²SCAN+U+rVV10 can choose the wrong magnetic order, or give one to a crystal that really has none."], "values": {"mean_charges_e": {"Sc": 2.04, "V": 1.85, "O": -1.33, "Br": -0.62}, "charges_of_unlike_sites_e": {"Br1": -0.57, "Br2": -0.67}, "mean_basin_volumes_Å3": {"Sc": 9.0, "V": 9.1, "O": 13.2, "Br": 35.0}}, "structure": {"cell": {"a": 3.494, "b": 3.847, "c": 8.521}, "sites": [["Sc", "1a", 0, 0, 0], ["V", "1d", 0.5, 0.5, 0.2135], ["O", "1b", 0, 0.5, 0.0749], ["O", "1c", 0.5, 0, 0.1456], ["Br", "1b", 0, 0.5, 0.4289], ["Br", "1c", 0.5, 0, 0.7668]], "relaxed_in": "r²SCAN+U+rVV10 (U = 1 eV on V)", "starting_structure": "a calculated one from the Open Quantum Materials Database"}, "ground_state": {"method": "r²SCAN+U+rVV10", "program": "our DFT code", "energy_above_hull_meV_per_atom": 16, "magnetic_order": "antiferromagnetic"}, "run_times": {"this_property": ["Our DFT code, r²SCAN+U+rVV10 single point with Bader charges (12 atoms, 192 k-points, spin-polarised): 21 s on 16 vCPUs (Intel Xeon)."]}}